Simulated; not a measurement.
{"material": "amorphous Hf₅₅La₃₆Si₉ oxide", "family": "amorphous high-κ oxides", "design": {"base": "Hf", "second": "Si", "second_percent": 9, "third": "La", "third_percent": 36, "fourth": null, "fourth_percent": 0, "nitrogen": 0}, "nominal_atomic_percent": {"Hf": 19.5, "La": 12.77, "O": 64.54, "Si": 3.19}, "method": "One cell of this glass, which learned potentials quenched from the melt and DFT then relaxed. One cell's values scatter about the glass's. Springs kept the hot anions from pairing. So fast a quench leaves more disorder than a real glass has, and the composition may really crystallise or unmix. VASP then calculated the cells in r²SCAN+rVV10 at one k-point, without spin. A cell counts as relaxed if no force is over 0.15 eV/Å. A learned potential proposes how the ions follow a strain or a field, and directions in which it slides are pinned. That can leave one cell's modulus a fifth too high. The moduli are Voigt's averages, an upper bound. Neighbours are counted within 1.32 times the cation's usual distance to its three nearest anions, and their means are over the cations. The mean bond length averages each kind of bond's median. The formation energy is from the elements' crystals and molecules, whose runs had their own cutoff and k-meshes, with no correction. The electrons' responses are plain r²SCAN's. The spectrum is of independent electrons on a finer mesh, with the empty bands raised by HSE06's shift. Tauc's line is fitted where α is 30,000 to 200,000 per cm, and no gap is given where it ends well below the cells' lowest transitions. The index is at 633 nm, from ε∞ in a finite field, with that spectrum's dispersion.", "check_against_measurements": {"summary": "Against measurements on dense films and bulk glasses of oxides and oxynitrides, this method's mean error, and its root-mean-square error in a change, were: density 1% low and 5% (45 cases); Young's modulus 18% low and 21% (29 cases); index 1% high and 3% (34 cases); dielectric constant κ 3% low and 37% (76 cases); Tauc gap 13% low and 23% (31 cases, and 1 with no value). Over amorphous materials of all sorts, they were 1% high and 2% for 50 bond lengths, and 1% high and 13% for 53 coordination numbers. No formation energy or thermal conductivity was compared.", "properties": {"density": {"bar": "met", "least_change_taken_as_resolved": "12%"}, "Young's modulus": {"bar": "missed, with an error in a change of 21% (23% among films), against a bar of 11% and 64% for predicting no change", "least_change_taken_as_resolved": "26%"}, "refractive index": {"bar": "missed, with an error in a change of 4.1% among films, against a bar of 3.5% and 19% for predicting no change", "least_change_taken_as_resolved": "7%"}, "dielectric constant κ": {"bar": "missed, with an error in a change of 37% (45% among films), against a bar of 15% and 90% for predicting no change", "least_change_taken_as_resolved": "57%"}, "Tauc gap": {"bar": "missed, with an error in a change of 23%, against a bar of 9% and 39% for predicting no change", "least_change_taken_as_resolved": "26%"}, "mean bond length": {"bar": "missed, with an error in a change of 2.7% among films, against a bar of 2% and 22% for predicting no change", "least_change_taken_as_resolved": "4%"}, "mean coordination number": {"bar": "missed, with an error in a change of 13% (15% among films), against a bar of 10% and 69% for predicting no change", "least_change_taken_as_resolved": "17%"}}}, "known_limit": "In the comparison with measurements, five of nine films with much La or Zr had a calculated κ of 1.6 to 1.8 times the measured one, though two of LaLuO₃ had a third too little. So a rise in κ that comes from adding either may not be real.", "atoms_in_the_cell": {"Hf": 20, "La": 14, "O": 67, "Si": 3}, "density_g_per_cm3": 7.609, "youngs_modulus_gpa": 112.703, "mean_coordination": 6.297, "mean_bond_length_angstrom": 2.256, "formation_energy_ev_per_atom": -3.712, "bulk_modulus_gpa": 104.432, "shear_modulus_gpa": 42.686, "failures": [], "structure_from_the_learned_potential": {"cubic_cell_side_angstrom": 11.352, "positions_angstrom": {"Hf": [[1.373, 4.746, 9.832], [9.975, 5.202, 3.966], [9.755, 7.603, 5.921], [7.974, 2.104, 0.755], [9.823, 9.335, 3.113], [0.545, 10.565, 5.091], [2.248, 4.883, 4.074], [8.291, 2.417, 4.004], [7.526, 5.465, 2.032], [1.571, 11.294, 8.243], [8.972, 5.365, 10.054], [7.509, 2.171, 8.877], [2.118, 8.113, 6.058], [4.6, 11.244, 1.412], [2.939, 8.603, 2.764], [7.1, 10.824, 3.34], [3.871, 6.019, 7.345], [6.257, 7.909, 4.608], [2.657, 2.971, 0.788], [5.532, 10.937, 9.372]], "La": [[6.782, 7.898, 8.115], [11.068, 8.311, 9.049], [8.152, 9.132, 0.36], [0.772, 10.516, 0.689], [6.971, 4.699, 6.337], [3.878, 2.729, 8.01], [0.141, 2.195, 2.763], [4.952, 2.642, 3.459], [5.647, 4.716, 10.622], [8.703, 10.905, 6.761], [0.259, 6.593, 1.192], [4.603, 10.855, 5.964], [10.73, 3.484, 7.021], [3.301, 8.217, 10.236]], "O": [[4.692, 4.381, 6.535], [9.102, 8.672, 7.607], [3.844, 4.947, 0.841], [2.34, 6.459, 2.638], [1.416, 6.663, 10.231], [10.471, 8.672, 1.384], [4.227, 8.648, 4.393], [6.414, 6.674, 3.074], [10.076, 9.58, 5.173], [7.43, 6.122, 0.049], [8.169, 3.481, 10.49], [9.289, 2.764, 2.193], [1.051, 4.272, 0.44], [1.15, 1.116, 4.744], [10.199, 7.278, 3.949], [4.358, 1.866, 1.198], [8.756, 10.688, 2.023], [10.076, 10.19, 10.324], [10.094, 3.106, 4.738], [3.589, 1.798, 5.591], [10.792, 4.592, 9.217], [2.952, 10.484, 2.169], [11.259, 10.878, 3.121], [1.542, 1.869, 7.278], [6.665, 3.788, 1.389], [1.442, 1.417, 1.011], [2.602, 6.247, 5.571], [2.86, 7.776, 7.844], [9.186, 0.874, 8.75], [1.839, 8.489, 0.939], [2.981, 3.331, 10.176], [6.229, 10.134, 1.569], [0.415, 4.8, 3.239], [6.622, 9.902, 5.341], [5.118, 0.181, 3.566], [5.383, 7.015, 6.327], [5.97, 3.442, 8.74], [8.488, 3.118, 7.36], [0.297, 7.889, 6.734], [6.614, 2.723, 5.038], [6.462, 0.724, 7.857], [4.268, 10.457, 10.912], [8.031, 4.604, 3.931], [4.851, 6.432, 9.142], [2.404, 4.776, 8.095], [6.758, 1.141, 10.61], [7.085, 1.46, 2.514], [8.49, 0.514, 4.631], [4.333, 7.469, 1.591], [11.227, 11.047, 6.995], [6.972, 9.589, 9.828], [4.257, 5.131, 3.412], [7.892, 5.794, 8.54], [5.105, 9.575, 7.998], [1.557, 9.719, 9.547], [9.905, 7.043, 10.557], [10.098, 5.558, 6.002], [7.792, 7.128, 5.769], [2.237, 10.223, 6.359], [3.58, 0.399, 8.439], [2.534, 3.192, 2.901], [0.344, 0.783, 9.654], [9.493, 5.678, 1.952], [7.849, 8.848, 3.44], [9.657, 1.212, 11.342], [1.446, 8.87, 4.195], [1.536, 3.595, 5.477]], "Si": [[2.007, 2.069, 5.719], [10.134, 0.453, 9.999], [3.876, 5.991, 2.07]]}}, "structure_relaxed_by_dft": {"cubic_cell_side_angstrom": 11.333, "positions_angstrom": {"Hf": [[1.371, 4.737, 9.826], [9.957, 5.194, 3.959], [9.768, 7.602, 5.902], [7.963, 2.078, 0.757], [9.808, 9.332, 3.098], [0.522, 10.538, 5.09], [2.244, 4.881, 4.07], [8.276, 2.403, 4.0], [7.505, 5.444, 2.039], [1.58, 11.27, 8.216], [8.945, 5.356, 10.053], [7.504, 2.17, 8.85], [2.213, 8.137, 5.983], [4.6, 11.237, 1.402], [2.916, 8.611, 2.751], [7.081, 10.793, 3.333], [3.824, 5.99, 7.332], [6.24, 7.884, 4.624], [2.665, 2.979, 0.797], [5.546, 10.914, 9.374]], "La": [[6.768, 7.866, 8.09], [11.077, 8.289, 8.999], [8.157, 9.06, 0.355], [0.777, 10.507, 0.659], [6.938, 4.693, 6.326], [3.851, 2.727, 8.013], [0.147, 2.178, 2.752], [4.938, 2.631, 3.459], [5.624, 4.683, 10.612], [8.686, 10.888, 6.766], [0.26, 6.58, 1.2], [4.617, 10.869, 5.994], [10.725, 3.497, 7.017], [3.321, 8.208, 10.189]], "O": [[4.654, 4.354, 6.522], [9.087, 8.647, 7.588], [3.858, 4.974, 0.871], [2.352, 6.467, 2.656], [1.421, 6.651, 10.209], [10.471, 8.667, 1.368], [4.122, 8.605, 4.497], [6.38, 6.649, 3.079], [10.025, 9.578, 5.157], [7.41, 6.116, 0.063], [8.149, 3.455, 10.47], [9.271, 2.755, 2.19], [1.053, 4.264, 0.448], [1.12, 1.112, 4.748], [10.166, 7.275, 3.923], [4.371, 1.88, 1.179], [8.729, 10.67, 2.002], [10.07, 10.169, 10.28], [10.08, 3.109, 4.726], [3.577, 1.794, 5.572], [10.762, 4.59, 9.215], [2.949, 10.488, 2.163], [11.225, 10.883, 3.111], [1.532, 1.867, 7.272], [6.659, 3.764, 1.387], [1.455, 1.425, 0.995], [2.586, 6.225, 5.572], [2.854, 7.776, 7.81], [9.189, 0.892, 8.734], [1.848, 8.478, 0.943], [3.051, 3.39, 10.179], [6.221, 10.122, 1.556], [0.418, 4.826, 3.223], [6.61, 9.856, 5.336], [5.107, 0.168, 3.564], [5.373, 6.951, 6.323], [5.96, 3.425, 8.716], [8.478, 3.079, 7.32], [0.336, 7.942, 6.649], [6.595, 2.709, 5.033], [6.465, 0.697, 7.835], [4.254, 10.439, 10.891], [8.007, 4.586, 3.925], [4.804, 6.401, 9.14], [2.342, 4.742, 8.06], [6.749, 1.108, 10.587], [7.065, 1.456, 2.519], [8.47, 0.502, 4.627], [4.348, 7.505, 1.632], [11.198, 11.01, 7.009], [6.956, 9.539, 9.819], [4.256, 5.12, 3.442], [7.862, 5.766, 8.535], [5.083, 9.539, 8.009], [1.561, 9.701, 9.522], [9.87, 7.047, 10.527], [10.103, 5.564, 5.998], [7.776, 7.115, 5.746], [2.245, 10.254, 6.336], [3.59, 0.404, 8.424], [2.531, 3.189, 2.891], [0.37, 0.788, 9.643], [9.471, 5.665, 1.945], [7.819, 8.819, 3.409], [9.661, 1.205, 11.331], [1.409, 8.869, 4.156], [1.518, 3.59, 5.456]], "Si": [[1.992, 2.066, 5.706], [10.137, 0.456, 9.979], [3.904, 6.016, 2.108]]}}, "run_times": ["melt and quench on the learned potential PET-MAD-S 1.6 (with VASP's single points, to correct its pressure), 6 runs (96 to 104 atoms): 3,514 to 8,204 s each on 4 vCPUs (AMD EPYC, Intel Xeon).", "r²SCAN+rVV10 relaxation in VASP, 6 runs (96 to 104 atoms): 455 to 2,684 s each on 16 vCPUs (AMD EPYC).", "r²SCAN response to a field in VASP, 4 runs (96 to 104 atoms): 1,326 to 2,644 s each on 16 vCPUs (AMD EPYC, Intel Xeon).", "r²SCAN+rVV10 force constants in VASP, 4 runs (96 to 104 atoms): 933 to 1,896 s each on 16 vCPUs (AMD EPYC, Intel Xeon).", "r²SCAN+rVV10 elastic constants in VASP, 6 runs (96 to 104 atoms): 1,848 to 3,546 s each on 16 vCPUs (AMD EPYC, Intel Xeon).", "HSE06 levels in VASP, 4 runs (96 to 104 atoms): 407 to 767 s each on 16 vCPUs (AMD EPYC).", "r²SCAN optical spectrum in VASP, 4 runs (96 to 104 atoms): 986 to 3,045 s each on 16 vCPUs (AMD EPYC)."]}